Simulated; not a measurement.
{"formula": "Ba8ZrTi7O24", "space_group": "I4mm", "property": "vacancy", "of": {"defect": "O vacancy", "site": ["O", "8d", 0.2487, 0, 0.1222], "charge": 0}, "method": {"name": "r²SCAN supercell, relaxed in a fixed cell", "program": "dft", "known_error": "In 25 pure metals the vacancy's energy was 0.3 eV from the measured one on average and up to 1.1 eV off, and O's in twelve oxides 0.8 eV and up to 1.9; no alloy or metallic compound was checked, and of magnetic compounds only two oxides, whose O vacancies were 0.3 and 0.9 eV too high."}, "notes": ["It is in a supercell of 80 atoms that repeats every 10.0 Å.", "In the compound the chemical potential of O is at most its element's, and wherever it is lower, the vacancy costs less by as much.", "This functional tends to spread electrons that may really be localised, with a distortion and a deep level, and no starting structure was made to localise one.", "Only the neutral defect was calculated, though in a crystal with a gap a charged one may cost less.", "An element's sites are numbered in the order in which the structure lists them.", "The remaining notes are on the crystal's structure and ground state.", "The gap in r²SCAN is typically 20 to 30% too narrow, by our tests."], "caution": "Some of these results are doubtful; see the notes after them.", "values": {"formation_energy_with_its_atom_put_in_its_element_eV": 5.13, "the_same_with_no_atom_moved_eV": 6.36, "element_as": "O₂ molecules", "change_of_net_moment_muB": null}, "structure": {"cell": {"a": 8.01, "c": 16.438}, "sites": [["Ba", "8c", 0.2455, 0.2455, 0], ["Ba", "8c", 0.2481, 0.2481, 0.2528], ["Zr", "2a", 0, 0, 0.6266], ["Ti", "2a", 0, 0, 0.1312], ["Ti", "2a", 0, 0, 0.3795], ["Ti", "2a", 0, 0, 0.8773], ["Ti", "4b", 0, 0.5, 0.1321], ["Ti", "4b", 0, 0.5, 0.381], ["O", "2a", 0, 0, 0.2433], ["O", "2a", 0, 0, 0.4918], ["O", "2a", 0, 0, 0.7503], ["O", "2a", 0, 0, 0.9914], ["O", "4b", 0, 0.5, 0.2431], ["O", "4b", 0, 0.5, 0.4911], ["O", "8d", 0.2487, 0, 0.1222], ["O", "8d", 0.2489, 0, 0.3712], ["O", "8d", 0.2512, 0, 0.8719], ["O", "8d", 0.2592, 0, 0.6199]], "relaxed_in": "r²SCAN", "starting_structure": "an ordered model of a disordered alloy, made by putting other elements into a structure from the Materials Project or the Crystallography Open Database and relaxing it with the learned potential PET-OMat"}, "ground_state": {"method": "r²SCAN", "program": "dft", "energy_above_hull_meV_per_atom": 5, "magnetic_order": "none"}, "notes_on_the_results": {"notes": ["Of the sites that DFT relaxed, the cheapest is O7.", "Relaxing moves the nearest atoms: 2 Ti by 0.25 Å outwards on average.", "It has no moment. A state with 1.0 μB lies 0.06 eV lower in this cell. It was set aside, since it lies higher once each has its estimated correction for band filling. That estimate is rough for such a vacancy, so its moment is unsure. The crystal's gap in r²SCAN is 2.25 eV, and the vacancy leaves 2.0 electrons in the conduction band or near it. Electrons or holes crowd the band of so small a cell, and an estimate of that, 0.53 eV, has been taken off the energy. Even so, the vacancy's energy can lie 0.5 eV from a lone one's.", "The vacancy is set against the supercell relaxed without it, which lies 0.19 eV under the undistorted crystal. A learned potential (PET-OMat) gave DFT its first guesses. It finds the crystal itself ready to distort, as DFT does, so it didn't look for other minima, and one may be lower. Also relaxed: O6, 0.07 eV higher (its largest move is Ti's 0.40 Å, its shortest new contact is O–Ti at 1.80 Å and its highest filled level lies about 2.5 eV above the valence band); O9, 0.11 eV higher (its largest move is Ti's 0.25 Å and its highest filled level lies about 2.6 eV above the valence band); O5, 0.14 eV higher (its largest move is Ti's 0.43 Å, its shortest new contact is O–Ti at 1.79 Å and its highest filled level lies about 2.5 eV above the valence band); O8, 0.21 eV higher; O1, 0.23 eV higher; O4, 0.29 eV higher; O2, 0.79 eV higher; O10, 0.81 eV higher; O3, 0.85 eV higher."]}, "run_times": {"this_property": ["The learned potential PET-OMat, relaxations of a supercell with a vacancy (79 atoms, 10 defect positions): 53 s on 16 vCPUs (Intel Xeon).", "r²SCAN relaxation in a fixed cell, 12 runs (8 k-points): from 5 s (79 atoms, 8 steps) to 8 s (79 atoms, spin-polarised, 6 steps) on one H100 GPU, summing to 72 s.", "r²SCAN relaxation in a fixed cell, 14 runs (79 atoms, 8 k-points): from 30 s (7 steps) to 2.0 min (spin-polarised, 10 steps) on 16 vCPUs, summing to 16 min.", "r²SCAN relaxation in a fixed cell, 4 runs (79 atoms, 8 k-points): from 2.0 min (11 steps) to 4.0 min (spin-polarised, 7 steps) on 4 vCPUs, summing to 10 min.", "r²SCAN single point, 5 runs (79 atoms, 8 k-points, spin-polarised): 4 to 6 s each on one H100 GPU, summing to 24 s.", "r²SCAN single point, 13 runs: from 29 s (79 atoms, 8 k-points, spin-polarised) to 99 s (79 atoms, 16 k-points, spin-polarised) on 16 vCPUs, summing to 12 min.", "r²SCAN single point, 33 runs: from 16 s (40 atoms, 16 k-points) to 10 min (79 atoms, 8 k-points, spin-polarised) on 4 vCPUs, summing to 88 min.", "Together these used 14 vCPU-hours and 96 s of an H100.", "Its runs, timed or not, include those on the perfect crystal, but not any shared ones behind its element's energy."]}}